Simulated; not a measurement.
{"material": "amorphous SiO₂/largely crystalline HfO₂ with an oxide layer of 50% Eu and 50% Nb", "family": "dipole layers between amorphous silica and largely crystalline hafnia", "design": {"dopant": "Eu", "codopant": "Nb", "share": 50}, "added_cations_1e14_per_cm2": {"Eu": 3.63, "Nb": 3.63}, "method": "Learned potentials made this structure. NEP89 quenched the two films, and PET-MAD relaxed them, and then, with every mass set to 25 u, melted the middle of the stack at 5000 K, held it at 3200 K for 4.5 ps, cooled it to 1400 K in 9 ps and then to 100 K, and relaxed it. r²SCAN in VASP at 420 eV (PAW, Γ point, dipole correction) then relaxed it for up to 12 steps, towards 0.12 eV/Å. Atoms tagged 0 stayed where the potentials put them, and those tagged 2 moved as one body. A threshold shift is the vacuum step of a blank, which is the same stack with a layer of HfO₂, less this stack's. The learned potential is poor for open 4f shells, so it melted Y in place of Eu, and only the DFT relaxation tells the two apart. There Eu is trivalent, with its 4f electrons held in the core, so their levels are left out of the gap. Our DFT code has no PAW file of Eu, Gd or Yb with 4f in the core, so VASP calculated these cells. The undoped ones are our DFT code's.", "check_against_measurements": "This method missed its check: for six elements, differences between mean shifts were 0.32 V off, where 0.25 was allowed and predicting no change gives 0.44. That supports a large change's direction, and not its size. The other quantities are unchecked. No measured shift was compared for Eu. No measured shift was compared for Nb.", "limits": "There is no silicon channel, gate metal or fixed charge, and the layer was put at the interface by hand. The potentials have no explicit long-range electrostatics. PET-MAD's energies favour large dipoles more than r²SCAN's do, so it probably exaggerates differences between layers. The slab's free faces can set its gap. The melt's height is fixed by an assumed volume for each oxide, which the added thickness mostly repeats.", "note": "This is one small glass. Its step scatters from glass to glass by 0.6 to 1.2 V, depending on the layer, so only the mean of many is a prediction. A state's shares are of its weight inside VASP's PAW spheres, and another division would give other shares.", "zero_of_the_shifts": "The blank only adds HfO₂ to HfO₂, which should shift nothing, yet its vacuum step lies 0.26 ± 0.05 V from that of the stack with no layer, for an unknown cause. So the zero of these shifts is unsure by about that much, and those from the blank were mostly more negative than the measured ones. This layer's mean shift is negative from the blank and positive from the stack with no layer, so the calculation doesn't show which way it moves a threshold.", "threshold_shift_of_all_cells_V": {"mean": -0.213, "standard_error": 0.067, "cells": 127, "mean_from_the_stack_with_no_layer": 0.052}, "r2SCAN": {"vacuum_step_hafnia_less_silica_eV": -1.21, "slab_gap_eV": 2.54, "highest_filled_state_shares": {"O": 0.91, "Si": 0.0, "Hf": 0.07, "Nb": 0.01, "Eu": 0.01}, "lowest_empty_state_shares": {"O": 0.12, "Si": 0.0, "Hf": 0.04, "Nb": 0.83, "Eu": 0.02}, "threshold_shift_V": -0.08, "largest_force_left_eV_per_angstrom": 0.114, "dopants": {"Eu": {"effective_coordination_number": 5.39, "oxygen_bond_angstrom": 2.334, "share_of_its_oxygens_on_Si": 0.47, "share_of_its_oxygens_on_Hf": 0.53}, "Nb": {"effective_coordination_number": 4.57, "oxygen_bond_angstrom": 1.934, "share_of_its_oxygens_on_Si": 0.06, "share_of_its_oxygens_on_Hf": 0.62}}, "Si_O_Si_bridges": 41, "oxygens_on_one_Si": 14, "O_O_bonds": 0}, "structure_from_the_learned_potentials": {"cell_angstrom": [10.5, 10.5, 30.0], "elements": "O Si O Si O O O Si Si Si Si O O O O O O O Si O O O O O O O O Si Si O O O Si Si Si Si O O O O O Si O Si Si O O Si O O O Si Si Si O O Si O O O O O O O O O O Si Si O O Si O O O Hf Hf O O O O Hf Hf O O Hf O O O Hf Hf O Hf O O O O O O Hf Hf Hf O Hf Hf O O O O O O O O O Hf Hf Hf O O O O Hf Hf O O O Hf O O Hf O Hf Hf O Hf O O O O Hf O O O O Nb O Eu O O Nb O O Eu O O Nb Eu O O O Eu O O O O O Nb O", "tags": "000111001000100001110011001000101100001100001110000111111100111110111110122111221122221221111121112222111211111111122221222222111121212122122222111111111111111111111111", "positions_angstrom": [[5.39, 8.342, 6.084], [2.246, 3.444, 6.168], [2.34, 6.485, 8.152], [3.492, 8.835, 11.105], [7.324, 7.392, 9.642], [4.155, 7.952, 15.104], [1.194, 2.421, 5.45], [0.856, 8.887, 6.666], [7.62, 5.715, 9.973], [4.861, 2.137, 6.782], [2.404, 6.354, 6.523], [0.125, 1.775, 7.775], [10.386, 10.36, 10.406], [1.341, 10.381, 6.229], [5.27, 7.155, 8.4], [6.27, 3.005, 6.794], [5.158, 4.375, 8.643], [3.542, 3.48, 10.624], [1.287, 0.591, 10.941], [5.85, 6.984, 13.125], [3.773, 2.955, 5.875], [7.704, 4.504, 8.678], [3.541, 10.419, 17.063], [2.042, 3.973, 13.109], [3.962, 6.274, 6.154], [1.108, 8.76, 8.264], [2.528, 7.766, 10.395], [6.443, 4.4, 7.647], [5.823, 9.786, 6.698], [7.312, 9.922, 6.109], [5.023, 8.738, 10.548], [1.628, 7.661, 5.928], [5.696, 5.45, 12.505], [7.29, 1.613, 11.062], [0.986, 2.712, 8.755], [5.941, 8.342, 9.255], [6.418, 5.698, 6.655], [5.719, 9.681, 8.326], [2.67, 10.217, 10.92], [3.646, 8.466, 12.678], [4.353, 1.982, 8.334], [0.433, 1.247, 6.272], [5.031, 0.62, 6.224], [8.786, 10.09, 6.661], [9.501, 6.555, 14.642], [4.085, 4.596, 16.049], [9.234, 6.581, 16.296], [1.553, 7.498, 9.165], [9.752, 8.802, 6.398], [9.444, 0.815, 5.81], [1.853, 4.984, 5.833], [2.791, 4.472, 11.766], [0.096, 5.282, 10.235], [4.923, 8.169, 13.674], [2.247, 7.517, 16.989], [1.016, 1.078, 12.435], [3.668, 3.057, 16.11], [5.939, 2.292, 10.435], [0.121, 3.906, 9.402], [8.699, 10.322, 8.277], [7.673, 10.389, 10.849], [6.445, 5.366, 11.039], [4.071, 5.38, 12.225], [0.185, 6.743, 9.53], [1.576, 1.796, 9.922], [2.088, 3.343, 7.767], [1.509, 5.238, 11.058], [8.944, 0.317, 9.792], [4.717, 3.048, 9.562], [9.04, 5.429, 10.755], [8.578, 1.907, 10.049], [5.295, 6.881, 6.798], [6.052, 0.657, 20.917], [7.671, 0.568, 24.546], [7.342, 9.318, 22.732], [1.876, 4.202, 18.548], [10.11, 2.268, 20.426], [2.772, 10.386, 14.48], [10.111, 0.573, 24.495], [4.814, 9.324, 22.536], [9.294, 4.958, 14.302], [2.232, 7.576, 19.026], [0.98, 4.068, 23.021], [2.42, 4.067, 24.548], [4.861, 7.572, 24.494], [8.816, 5.818, 24.121], [0.971, 2.342, 18.942], [7.67, 4.068, 24.55], [2.093, 2.318, 22.733], [2.264, 0.754, 18.326], [4.612, 5.704, 20.386], [6.502, 9.711, 18.861], [4.469, 0.079, 15.397], [6.007, 2.302, 18.855], [2.421, 0.567, 24.547], [10.198, 2.599, 14.689], [9.072, 7.921, 19.581], [8.845, 0.397, 20.314], [7.343, 2.319, 22.734], [3.565, 5.817, 24.122], [3.566, 9.316, 24.121], [6.23, 4.069, 23.022], [0.782, 5.985, 18.946], [0.867, 4.281, 14.774], [10.287, 9.397, 20.418], [2.093, 9.318, 22.733], [1.188, 4.46, 16.718], [8.452, 5.581, 18.931], [9.116, 9.055, 17.127], [3.597, 0.687, 19.858], [7.449, 3.789, 16.825], [4.193, 8.271, 18.558], [5.916, 4.077, 20.918], [3.352, 3.88, 20.306], [4.633, 2.365, 20.449], [0.979, 0.568, 23.022], [8.816, 2.318, 24.123], [10.111, 4.073, 24.491], [10.065, 2.325, 22.537], [0.357, 4.156, 20.795], [7.671, 7.568, 24.547], [0.98, 7.568, 23.019], [8.816, 9.318, 24.122], [2.42, 7.566, 24.545], [10.064, 9.327, 22.535], [10.064, 5.827, 22.536], [4.912, 9.002, 20.246], [6.005, 7.457, 20.843], [0.743, 0.676, 16.669], [9.945, 6.01, 20.359], [2.093, 5.816, 22.733], [1.12, 1.152, 14.399], [6.23, 7.568, 23.021], [0.772, 0.62, 20.965], [6.23, 0.567, 23.021], [8.38, 2.987, 19.723], [7.343, 5.817, 22.735], [10.112, 7.573, 24.492], [3.428, 7.503, 20.73], [3.566, 2.317, 24.123], [4.815, 2.324, 22.539], [4.86, 4.072, 24.494], [4.861, 0.57, 24.493], [4.814, 5.827, 22.537], [7.253, 0.785, 19.292], [0.713, 7.596, 20.913], [7.819, 3.187, 14.487], [8.002, 0.705, 15.176], [6.684, 7.358, 17.218], [9.394, 0.22, 16.418], [0.666, 6.552, 14.503], [5.813, 9.534, 13.985], [4.483, 6.559, 16.964], [10.292, 10.058, 14.579], [3.193, 2.678, 17.674], [7.137, 4.031, 18.567], [8.118, 9.86, 13.465], [1.266, 9.465, 18.984], [4.83, 1.997, 15.568], [5.738, 5.303, 18.648], [1.843, 8.323, 15.161], [3.28, 5.757, 18.714], [2.343, 2.627, 15.212], [6.341, 4.398, 13.512], [7.536, 1.726, 12.648], [8.741, 7.781, 13.949], [8.361, 7.3, 17.762], [8.459, 1.141, 17.781]]}, "structure_after_r2SCAN": {"cell_angstrom": [10.5, 10.5, 30.0], "elements": "O Si O Si O O O Si Si Si Si O O O O O O O Si O O O O O O O O Si Si O O O Si Si Si Si O O O O O Si O Si Si O O Si O O O Si Si Si O O Si O O O O O O O O O O Si Si O O Si O O O Hf Hf O O O O Hf Hf O O Hf O O O Hf Hf O Hf O O O O O O Hf Hf Hf O Hf Hf O O O O O O O O O Hf Hf Hf O O O O Hf Hf O O O Hf O O Hf O Hf Hf O Hf O O O O Hf O O O O Nb O Eu O O Nb O O Eu O O Nb Eu O O O Eu O O O O O Nb O", "tags": "000111001000100001110011001000101100001100001110000111111100111110111110122111221122221221111121112222111211111111122221222222111121212122122222111111111111111111111111", "positions_angstrom": [[5.39, 8.342, 6.084], [2.246, 3.444, 6.168], [2.34, 6.485, 8.152], [3.488, 8.826, 11.079], [7.335, 7.412, 9.63], [4.28, 8.144, 15.024], [1.194, 2.421, 5.45], [0.856, 8.887, 6.666], [7.624, 5.727, 9.953], [4.861, 2.137, 6.782], [2.404, 6.354, 6.523], [0.125, 1.775, 7.775], [10.386, 10.344, 10.394], [1.341, 10.381, 6.229], [5.27, 7.155, 8.4], [6.27, 3.005, 6.794], [5.158, 4.375, 8.643], [3.54, 3.47, 10.592], [1.297, 0.582, 10.903], [5.859, 6.97, 13.066], [3.773, 2.955, 5.875], [7.704, 4.504, 8.678], [3.56, 10.467, 16.911], [2.046, 3.906, 13.027], [3.962, 6.274, 6.154], [1.108, 8.76, 8.264], [2.526, 7.751, 10.39], [6.443, 4.4, 7.647], [5.823, 9.786, 6.698], [7.312, 9.922, 6.109], [5.022, 8.741, 10.543], [1.628, 7.661, 5.928], [5.677, 5.442, 12.439], [7.306, 1.643, 10.982], [0.986, 2.712, 8.755], [5.941, 8.342, 9.255], [6.418, 5.698, 6.655], [5.719, 9.681, 8.326], [2.67, 10.202, 10.882], [3.628, 8.418, 12.642], [4.353, 1.982, 8.334], [0.433, 1.247, 6.272], [5.031, 0.62, 6.224], [8.786, 10.09, 6.661], [9.583, 6.484, 14.39], [4.116, 4.567, 15.871], [9.312, 6.603, 16.035], [1.553, 7.498, 9.165], [9.752, 8.802, 6.398], [9.444, 0.815, 5.81], [1.853, 4.984, 5.833], [2.79, 4.462, 11.72], [0.091, 5.288, 10.23], [4.994, 8.217, 13.557], [2.245, 7.536, 16.74], [1.007, 1.088, 12.371], [3.723, 3.03, 16.006], [5.949, 2.302, 10.383], [0.121, 3.906, 9.402], [8.699, 10.322, 8.277], [7.666, 10.406, 10.776], [6.422, 5.379, 10.976], [4.054, 5.394, 12.17], [0.18, 6.748, 9.523], [1.596, 1.777, 9.885], [2.088, 3.343, 7.767], [1.513, 5.249, 11.028], [8.964, 0.329, 9.764], [4.715, 3.051, 9.544], [9.034, 5.439, 10.746], [8.61, 1.92, 9.987], [5.295, 6.881, 6.798], [6.054, 0.698, 20.664], [7.649, 0.59, 24.268], [7.32, 9.34, 22.454], [1.848, 4.216, 18.447], [10.099, 2.264, 20.173], [2.888, 10.463, 14.306], [10.089, 0.594, 24.217], [4.792, 9.346, 22.258], [9.346, 4.886, 14.128], [2.222, 7.594, 18.762], [0.958, 4.09, 22.743], [2.398, 4.088, 24.27], [4.839, 7.594, 24.216], [8.794, 5.84, 23.843], [0.944, 2.332, 18.7], [7.648, 4.09, 24.272], [2.071, 2.34, 22.455], [2.26, 0.761, 18.15], [4.585, 5.765, 20.151], [6.454, 9.734, 18.58], [4.544, 0.041, 15.288], [5.96, 2.329, 18.6], [2.399, 0.589, 24.269], [10.246, 2.533, 14.649], [9.076, 7.92, 19.38], [8.867, 0.4, 20.022], [7.321, 2.341, 22.456], [3.543, 5.839, 23.844], [3.544, 9.338, 23.843], [6.208, 4.091, 22.744], [0.776, 6.029, 18.707], [0.894, 4.235, 14.693], [10.284, 9.405, 20.161], [2.071, 9.34, 22.455], [1.188, 4.439, 16.61], [8.472, 5.594, 18.734], [9.167, 9.083, 16.995], [3.603, 0.666, 19.684], [7.431, 3.853, 16.666], [4.18, 8.287, 18.331], [5.918, 4.092, 20.639], [3.342, 3.908, 20.119], [4.604, 2.384, 20.186], [0.957, 0.59, 22.744], [8.794, 2.34, 23.845], [10.089, 4.095, 24.214], [10.043, 2.347, 22.259], [0.392, 4.168, 20.488], [7.649, 7.59, 24.269], [0.958, 7.59, 22.741], [8.794, 9.34, 23.844], [2.398, 7.588, 24.267], [10.042, 9.349, 22.258], [10.042, 5.848, 22.258], [4.872, 9.043, 20.002], [5.976, 7.498, 20.597], [0.857, 0.652, 16.484], [9.956, 6.052, 20.117], [2.071, 5.838, 22.455], [1.22, 1.16, 14.318], [6.208, 7.59, 22.743], [0.764, 0.634, 20.704], [6.208, 0.589, 22.743], [8.354, 2.977, 19.535], [7.321, 5.839, 22.457], [10.09, 7.595, 24.214], [3.404, 7.544, 20.486], [3.544, 2.339, 23.845], [4.793, 2.345, 22.261], [4.838, 4.094, 24.216], [4.839, 0.591, 24.215], [4.792, 5.848, 22.26], [7.236, 0.816, 19.016], [0.714, 7.62, 20.665], [7.829, 3.141, 14.402], [8.059, 0.618, 14.95], [6.731, 7.401, 16.913], [9.461, 0.237, 16.217], [0.746, 6.444, 14.273], [5.889, 9.578, 13.73], [4.525, 6.566, 16.743], [10.436, 9.991, 14.431], [3.234, 2.694, 17.581], [7.108, 4.082, 18.429], [8.218, 9.793, 13.199], [1.27, 9.472, 18.755], [4.883, 1.965, 15.474], [5.74, 5.427, 18.465], [1.842, 8.353, 14.86], [3.255, 5.77, 18.519], [2.39, 2.628, 15.118], [6.314, 4.373, 13.416], [7.577, 1.76, 12.542], [8.868, 7.69, 13.628], [8.404, 7.302, 17.518], [8.463, 1.226, 17.51]]}, "run_times": ["melt and quench of 2 cells with the learned potential PET-MAD, 64 runs (168 atoms): 2,501 to 6,194 s each on 4 vCPUs (AMD EPYC, Intel Xeon).", "r²SCAN relaxation in VASP, 128 runs (168 atoms): 1,434 to 18,487 s each on 16 vCPUs (AMD EPYC, Intel Xeon).", "HSE06 single point in VASP, 4 runs (168 atoms): 1,682 to 2,807 s each on 16 vCPUs (AMD EPYC, Intel Xeon)."]}